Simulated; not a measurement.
{"formula": "TaAs", "space_group": "I4_1md", "property": "relaxed structure and formation energy", "method": {"name": "r²SCAN", "program": "our DFT code", "known_error": "On compounds other than oxides and halides in our tests, it missed measured formation enthalpies by 0.06 eV per atom and volumes by 1.6% on average."}, "notes": ["A learned potential took the relaxation's first steps, and DFT finished it. No distortion of lower symmetry was looked for, except any that an order of spins or orbitals brings, so the crystal may be unstable against one.", "The values with spin–orbit coupling rest on a further run, with no atom moved. All the others leave it out.", "The hull is built from a list of measured and predicted phases of these elements, in the same method. Most of those were relaxed by a learned potential and then loosely by DFT, which in a few left the potential's cell as it was.", "In our tests the cohesive energies of 22 transition metals missed by 0.4 eV per atom on average, and a compound carries its elements' errors in proportion.", "The formation energy is relative to bcc Ta and black As (not its usual form)."], "caution": "Some of these results are doubtful; see the notes after them.", "values": {"formation_energy_eV_per_atom": -0.636, "energy_above_hull_meV_per_atom": 0, "cohesive_energy_eV_per_atom": 6.05, "band_gap_eV": 0.0, "states_at_fermi_level_per_eV_per_atom": 0.05, "unenhanced_sommerfeld_coefficient_mJ_per_K2_per_mol_of_atoms": 0.11, "density_g_per_cm3": 12.25, "volume_Å3_per_atom": 17.34, "magnetic_order": "none", "formation_energy_with_spin_orbit_eV_per_atom": -0.636, "band_gap_with_spin_orbit_eV": 0.0, "states_at_fermi_level_with_spin_orbit_per_eV_per_atom": 0.05, "dimensions_of_bonding": 3, "is_polar": true, "nearest_neighbours_Å": {"Ta–As": 2.61}, "neighbours": {"Ta": "6 As (2 at 2.61 and 4 at 2.62 Å) and 8 Ta (4 at 3.40 and 4 at 3.44 Å) [TaAs₆ trigonal prism]", "As": "6 Ta (2 at 2.61 and 4 at 2.62 Å)"}, "lowest_mixture_of_other_formulas": [{"formula": "Ta5As4", "space_group": "I4/m", "share_of_atoms": 0.75, "formation_energy_eV_per_atom": -0.597, "structure_is_from": "the Materials Project"}, {"formula": "TaAs2", "space_group": "C2/m", "share_of_atoms": 0.25, "formation_energy_eV_per_atom": -0.537, "structure_is_from": "the Materials Project"}], "energy_above_that_mixture_meV_per_atom": -54}, "structure": {"cell": {"a": 3.442, "c": 11.713}, "sites": [["Ta", "4a", 0, 0, 0], ["As", "4a", 0, 0, 0.4174]], "relaxed_in": "r²SCAN", "before_relaxation": {"source": "a calculated one from the Materials Project", "space_group": "I4_1md", "cell": {"a": 3.444, "c": 11.736}, "sites": [["Ta", "4a", 0, 0, 0], ["As", "4a", 0, 0, 0.4173]]}}, "measured": ["The measured topological class is that of a semimetal whose bands touch, a Weyl semimetal, at 25 K, by angle-resolved photoemission, on a single crystal (Lv et al., arXiv:1502.04684, 2015).", "The measured highest Raman-active phonon that isn't an LO mode is 261 cm⁻¹, at room temperature, by polarised Raman scattering, on a single crystal (Liu et al., arXiv:1506.04509, 2015).", "The measured asymmetry of the field gradient of its Ta atoms is 0.558, at the Ta site, at 4.2 K, by nuclear quadrupole resonance, on powdered single crystals (Kubo et al., arXiv:2307.16009, 2023)."], "notes_on_the_results": {"notes": ["The states at the Fermi level are averaged over about 0.1 eV. Its bands overlap so little that this average may be what gives it most of them, so they and the Sommerfeld coefficient are only rough.", "Only estimates put some other structures of this formula higher, so one may still be lower. They rest partly on a stored DFT result in VASP's r²SCAN, shifted by a fit to the scale of our DFT code's r²SCAN, and partly on a structure that a learned potential relaxed, and DFT didn't. The nearest are in space groups P-6m2 and Pnma, and are estimated to lie about 5 and 35 meV per atom higher.", "The relaxed crystal is itself among the listed phases, one from the Materials Project, and the Materials Project or the COD lists a sample in its space group.", "No lower state came from starting with parallel spins.", "It has no gap, as the valence and conduction bands overlap, by at least 0.13 eV.", "With spin–orbit coupling it has no gap, as the valence and conduction bands touch. Without it there is none, as they overlap by at least 0.13 eV.", "Its bands, in r²SCAN, touch or overlap only slightly, and that functional can close a real gap."]}, "run_times": {"relaxation_and_ground_state": ["Our DFT code, r²SCAN single point, 5 runs (4 atoms): from 5 s (512 k-points, light settings) to 20 s (512 k-points, spin-polarised, light settings) on 4 vCPUs (Intel Xeon), summing to 69 s.", "Our DFT code, r²SCAN relaxation (4 atoms, 243 k-points, 8 steps): 17 s on 4 vCPUs (Intel Xeon).", "Our DFT code, r²SCAN relaxation (4 atoms, 3,087 k-points, 6 steps): 45 s on 16 vCPUs (Intel Xeon).", "Our DFT code, r²SCAN single point with band energies, 3 runs (4 atoms, 800 k-points): from 6 s (bands at 22 k-points) to 14 s (bands at 283 k-points) on 4 vCPUs (Intel Xeon), summing to 28 s.", "Our DFT code, r²SCAN single point with band energies (4 atoms, 800 k-points, bands at 849 k-points): 10 s on 16 vCPUs (Intel Xeon).", "Our DFT code, r²SCAN single point with density of states (4 atoms, 1,944 k-points): 14 s on 4 vCPUs (Intel Xeon).", "Our DFT code, r²SCAN+SOC single point with density of states (4 atoms, 1,944 k-points): 74 s on 16 vCPUs (Intel Xeon).", "Our DFT code, r²SCAN+SOC single point with band energies (4 atoms, 1,944 k-points, bands at 12 k-points): 25 s on 16 vCPUs (Intel Xeon).", "Together these used 50 vCPU-minutes."]}}